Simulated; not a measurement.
{"formula": "Rb2AgHg", "space_group": "P2_1/m", "property": "relaxed structure and formation energy", "method": {"name": "r²SCAN", "program": "our DFT code", "known_error": "On alloys and other crystals with few anions or none in our tests, it missed measured formation enthalpies by 0.05 eV per atom and volumes by 1.5% on average. Its competing phases and elements may have used any of our builds. Put on one zero, their energies agreed within 0.13 meV per atom in nine of ten, but about one magnetic run in fifty ended in another state."}, "notes": ["A learned potential took the relaxation's first steps, and DFT finished it. No distortion of lower symmetry was looked for, except any that an order of spins or orbitals brings, so the crystal may be unstable against one.", "The values with spin–orbit coupling rest on a further run, with no atom moved. All the others leave it out. In our tests on six compounds, our DFT code and VASP differed by 0.01 eV per atom on average in the coupling's effect on the formation energy.", "The hull is built from a list of measured and predicted phases of these elements, in the same method. Most of those were relaxed by a learned potential and then loosely by DFT, which in a few left the potential's cell as it was.", "In our tests the cohesive energies of 22 transition metals missed by 0.4 eV per atom on average, and a compound carries its elements' errors in proportion.", "The states at the Fermi level are averaged over about 0.1 eV.", "A label such as Rb1 counts that element's sites, in the structure's order.", "The formation energy is relative to bcc Rb, fcc Ag and solid Hg."], "structure": {"cell": {"a": 6.985, "b": 4.976, "c": 10.12, "beta": 108.23}, "sites": [["Rb", "2e", 0.2143, 0.25, 0.4283], ["Rb", "2e", 0.7199, 0.25, 0.9271], ["Ag", "2e", 0.1697, 0.25, 0.7783], ["Hg", "2e", 0.6642, 0.25, 0.277]], "relaxed_in": "r²SCAN", "before_relaxation": {"source": "a calculated one from the Alexandria database", "space_group": "P2_1/m", "cell": {"a": 7.074, "b": 5.03, "c": 10.222, "beta": 108.44}, "sites": [["Rb", "2e", 0.2117, 0.25, 0.4272], ["Rb", "2e", 0.7205, 0.25, 0.9289], ["Ag", "2e", 0.1656, 0.25, 0.7803], ["Hg", "2e", 0.6582, 0.25, 0.2787]]}}, "values": {"formation_energy_eV_per_atom": -0.103, "energy_above_hull_meV_per_atom": 22, "cohesive_energy_eV_per_atom": 1.31, "band_gap_eV": 0.0, "states_at_fermi_level_per_eV_per_atom": 0.41, "unenhanced_sommerfeld_coefficient_mJ_per_K2_per_mol_of_atoms": 0.98, "density_g_per_cm3": 4.77, "volume_Å3_per_atom": 41.76, "magnetic_order": "none", "formation_energy_with_spin_orbit_eV_per_atom": -0.113, "band_gap_with_spin_orbit_eV": 0.0, "states_at_fermi_level_with_spin_orbit_per_eV_per_atom": 0.42, "dimensions_of_bonding": 3, "is_polar": false, "nearest_neighbours_Å": {"Ag–Hg": 2.87, "Rb–Ag": 3.65}, "neighbours": {"Rb1": "3 Ag (1 at 3.65 and 2 at 3.77 Å), 4 Hg (1 at 3.66, 2 at 3.77 and 1 at 3.90 Å) and 6 Rb (2 at 4.47, 2 at 4.51 and 2 at 4.54 Å)", "Rb2": "4 Ag (1 at 3.66, 2 at 3.77 and 1 at 3.89 Å), 3 Hg (1 at 3.68 and 2 at 3.77 Å) and 6 Rb (2 at 4.48, 2 at 4.51 and 2 at 4.54 Å)", "Ag": "2 Hg at 2.87 Å (120° apart) and 7 Rb at 3.65 to 3.89 Å", "Hg": "2 Ag at 2.87 Å (120° apart) and 7 Rb at 3.66 to 3.90 Å"}, "lowest_mixture_of_other_formulas": [{"formula": "RbHg", "space_group": "P-1", "share_of_atoms": 0.5, "formation_energy_eV_per_atom": -0.25, "structure_is_by_analogy": true}, {"formula": "Ag", "share_of_atoms": 0.25}, {"formula": "Rb", "share_of_atoms": 0.25}], "energy_above_that_mixture_meV_per_atom": 22}, "notes_on_the_results": {"notes": ["Learned potentials relaxed some other structures of this formula and put them higher, and DFT didn't calculate them. The nearest is in space group Fm-3m, and is estimated to lie about 65 meV per atom higher.", "The relaxed crystal is itself among the listed phases, one from Alexandria.", "No lower state came from starting with parallel spins."]}, "run_times": {"relaxation_and_ground_state": ["The learned potential PET-MAD, first guess at the structure, which DFT may not use (8 atoms): 12 s on 4 vCPUs (AMD EPYC).", "Our DFT code, r²SCAN single point, 4 runs (8 atoms): from 8 s (96 k-points, light settings) to 15 s (96 k-points, spin-polarised, light settings) on 4 vCPUs (AMD EPYC), summing to 47 s.", "Our DFT code, r²SCAN relaxation, 2 runs (8 atoms): 10 s (120 k-points, 6 steps) and 13 s (270 k-points, 5 steps) on 16 vCPUs (AMD EPYC).", "Our DFT code, r²SCAN single point with band energies (8 atoms, 140 k-points, bands at 216 k-points): 8 s on 16 vCPUs (AMD EPYC).", "Our DFT code, r²SCAN single point with density of states (8 atoms, 72 k-points, 576-point k-mesh for the density of states): 13 s on 16 vCPUs (Intel Xeon).", "Our DFT code, r²SCAN+SOC single point with density of states (8 atoms, 72 k-points, 576-point k-mesh for the density of states): 27 s on 16 vCPUs (AMD EPYC).", "Together these used 23 vCPU-minutes."]}}